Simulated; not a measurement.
{"formula": "Yb2Au", "space_group": "Pnma", "property": "orbital make-up of the electronic states", "method": {"name": "r²SCAN, with Löwdin's projections of the states", "program": "our DFT code", "known_error": "In our tests on 61 crystals, our DFT code and VASP agreed within 0.05 eV on a centre and 1 point on a share nine times in ten, but another choice of orbitals often changes a share by 10 to 60% of itself, and typically moves a centre by 0.1 eV, or by 0.3 for an early metal's d and 0.7 for a metal's p."}, "notes": ["Our DFT code projects the states on free atoms' orbitals, made orthogonal by Löwdin's method, and our own script averages over energy, so counts and shares are approximate.", "A shell's centre is the mean energy of the middle 80% of its filled states, over all its element's atoms, and its marks are the means around their 10% and 90% points. Its count includes its share of the bonds, so a formally empty shell has one too.", "Energies are from the Fermi level, and states are counted down to −12 eV, or −17 for Yb 5d. A shell may have gaps between its marks, so its centre is a mean and needn't be a level. Weight in a distant band can pull a mark far out, and the centre too.", "Densities of states are of both spins, and are converged to about 5%, except beside narrow peaks and in dips. Those at the Fermi level are averaged over about 0.1 eV, so beside a steep edge they take in its tail.", "The rest of the states lies in shells that aren't named, such as most elements' outer s, or in no orbital, as between the atoms. Most metals' empty p shells aren't projected on, so their neighbours' counts and shares take in part of that weight.", "The d shell of Yb is wide enough to take in part of the neighbours' states, so its weight in the filled states and at the Fermi level can be too high.", "These states are calculated without spin–orbit coupling, which would split Au 5d and Yb 4f.", "The remaining notes are on the crystal's structure and ground state.", "r²SCAN binds trivalent Yb too weakly, by about 0.6 eV for each Yb atom beyond its usual error, and divalent YbCl₂ by 0.4, in our tests against measurement. It also puts Yb's filled 4f levels too high, which narrows the gap of a compound of divalent Yb or closes it."], "caution": "The crystal's structure or ground state is in some doubt; see the notes after the results.", "structure": {"cell": {"a": 7.614, "b": 4.522, "c": 9.242}, "sites": [["Yb", "4c", 0.0249, 0.25, 0.1702], ["Yb", "4c", 0.1452, 0.25, 0.5691], ["Au", "4c", 0.2513, 0.25, 0.8803]], "relaxed_in": "r²SCAN", "starting_structure": "a calculated one from the Materials Project"}, "values": {"filled_shells": {"Yb 5d": {"electrons_per_atom": 1.7, "centre_eV": -2.43, "lower_mark_eV": -5.3, "upper_mark_eV": -0.3}, "Yb 4f": {"electrons_per_atom": 13.8, "centre_eV": -0.38, "lower_mark_eV": -0.5, "upper_mark_eV": -0.3}, "Au 5d": {"electrons_per_atom": 9.5, "centre_eV": -5.13, "lower_mark_eV": -5.4, "upper_mark_eV": -4.9}}, "states_at_the_fermi_level_per_eV_per_atom": 0.99, "mean_states_per_eV_per_atom_in_ranges_from_the_fermi_level": {"−1.5 to 0 eV": 6.53, "−0.3 to 0 eV": 6.56, "0 to 0.3 eV": 0.87, "0 to 1.5 eV": 0.87}, "shares_at_the_fermi_level_percent": {"Yb 5d": 46, "Yb 4f": 38, "Au 5d": 2, "the rest": 14}, "states_at_the_fermi_level_per_eV_per_atom_of_its_element": {"Yb 5d": 0.68, "Yb 4f": 0.57, "Au 5d": 0.061}}, "ground_state": {"method": "r²SCAN", "program": "our DFT code", "energy_above_hull_meV_per_atom": 0, "magnetic_order": "none"}, "notes_on_the_results": {"notes": ["Within 1.5 eV of the Fermi level the density of states, per eV and atom and averaged over about 0.1 eV, is highest (31.39) at −0.35 eV. It stays above half of that from −0.53 to −0.23 eV. Within 1.5 eV of the Fermi level it is lowest (0.27) at −1.20 eV.", "The remaining notes are on the crystal's structure and ground state.", "Spin–orbit coupling takes the ground state's density of states at the Fermi level from 0.99 to 2.38 per eV per atom. So large a change may come from a sharp peak, and is then unreliable."]}, "run_times": {"this_property": ["Our DFT code, r²SCAN single point with density of states (12 atoms, 160 k-points, 945-point k-mesh for the density of states): 68 s on 16 vCPUs (AMD EPYC)."]}}